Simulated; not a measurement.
{"formula": "Hg3MoSe2F6", "space_group": "P-1", "property": "relaxed structure and formation energy", "method": {"name": "r²SCAN+U (U = 2.7 eV on Mo)", "program": "dft", "known_error": "On oxides and halides with a U in our tests, it missed measured formation enthalpies by 0.03 eV per atom and volumes by 1% on average. Its competing phases and elements may have used any of our builds. Put on one zero, their energies agreed within 0.13 meV per atom in nine of ten, but about one magnetic run in fifty ended in another state."}, "notes": ["The values with spin–orbit coupling rest on a further run, with no atom moved and the spins started along c. All the others leave it out.", "The hull is built from a list of measured and predicted phases of these elements, in the same method. Most of those were relaxed by a learned potential and then loosely by DFT, which in a few left the potential's cell as it was.", "The energies of the metals with a U, and of O₂, F₂ and Cl₂, each have a shift that is fitted to measured formation enthalpies.", "In our tests on fluorides of Cr and Co, the method favoured the metal's higher valence by about 0.2 eV per metal atom, which bears on the energy above the hull.", "A label such as Hg1 counts that element's sites, in the structure's order.", "Our list of phases has no other structure of this formula, so none was compared.", "The gap in r²SCAN+U may be too narrow, but a U on Mo or W can also open a gap in a crystal that is really a metal.", "r²SCAN+U can choose the wrong magnetic order, or give one to a crystal that really has none.", "With a U, an order of the d orbitals can distort a crystal far more than it really does."], "caution": "Some of these results are doubtful; see the notes after them.", "values": {"formation_energy_eV_per_atom": -1.729, "energy_above_hull_meV_per_atom": 0, "band_gap_eV": 1.42, "gap_is_direct": true, "least_direct_gap_eV": 1.42, "density_g_per_cm3": 7.11, "volume_Å3_per_atom": 18.88, "magnetic_order": "ferromagnetic", "kind_of_order_is_decided_in_this_method": false, "net_moment_μB_per_formula_unit": 2.0, "formation_energy_with_spin_orbit_eV_per_atom": -1.728, "band_gap_with_spin_orbit_eV": 1.42, "dimensions_of_bonding": 3, "is_polar": false, "nearest_neighbours_Å": {"Mo–F": 1.94, "Hg–Se": 2.5}, "neighbours": {"Hg1 and Hg2": "2 Se at 2.50 to 2.51 Å and 4 F at 2.73 to 2.79 Å", "Hg3": "2 Se at 2.51 Å (180° apart)", "Mo": "6 F (2 at 1.94, 2 at 1.95 and 2 at 2.02 Å) [MoF₆ octahedron, angles 83 to 97°]", "Se": "3 Hg (1 at 2.50 and 2 at 2.51 Å)", "F1 and F3": "1 Mo at 1.94 to 2.02 Å and 2 Hg at 2.73 to 2.81 Å", "F2": "1 Mo at 1.95 Å"}, "shortest_distances_of_other_pairs_Å": {"Hg–Hg": 3.57, "Hg–Mo": 3.8}, "lowest_mixture_of_other_formulas": [{"formula": "Hg3Se2F2", "space_group": "Imma", "share_of_atoms": 0.583, "formation_energy_eV_per_atom": -0.906, "structure_is_by_analogy": true}, {"formula": "MoF5", "space_group": "C2/m", "share_of_atoms": 0.25, "formation_energy_eV_per_atom": -2.623, "structure_is_from": "the Materials Project"}, {"formula": "MoF3", "space_group": "R-3c", "share_of_atoms": 0.167, "formation_energy_eV_per_atom": -2.795, "structure_is_from": "the Materials Project"}], "energy_above_that_mixture_meV_per_atom": -79}, "structure": {"cell": {"a": 4.856, "b": 7.139, "c": 7.594, "alpha": 117.8, "beta": 101.74, "gamma": 90.01}, "sites": [["Hg", "1a", 0, 0, 0], ["Hg", "1c", 0, 0.5, 0], ["Hg", "1f", 0.5, 0, 0.5], ["Mo", "1g", 0, 0.5, 0.5], ["Se", "2i", 0.3639, 0.8084, 0.1159], ["F", "2i", 0.2112, 0.3621, 0.6581], ["F", "2i", 0.2255, 0.777, 0.6578], ["F", "2i", 0.2341, 0.3994, 0.3008]], "relaxed_in": "r²SCAN+U (U = 2.7 eV on Mo)", "before_relaxation": {"source": "a calculated one from the Alexandria database", "space_group": "C2/m", "cell": {"a": 13.848, "b": 7.193, "c": 5.186, "beta": 106.78}, "sites": [["Hg", "2a", 0, 0, 0], ["Hg", "4f", 0.25, 0.25, 0.5], ["Mo", "2d", 0, 0.5, 0.5], ["Se", "4i", 0.1914, 0, 0.1439], ["F", "4i", 0.4055, 0, 0.7251], ["F", "8j", 0.0827, 0.2911, 0.7151]]}}, "notes_on_the_results": {"notes": ["DFT reaches this structure both by itself and after a learned potential has taken the relaxation's first steps. No distortion of lower symmetry was looked for, except any that an order of spins or orbitals brings, so the crystal may be unstable against one.", "Another state ties with parallel spins, which are shown by convention.", "The lowest orders that were compared lie within 1 meV per magnetic atom of each other, so in this method the crystal would order only below about 10 K, if at all, unless other pairs of spins couple more strongly.", "The crystal's relaxation began in space group C2/m with 12 atoms in the primitive cell, and didn't keep that symmetry.", "Through their 2 Se and 4 F, Hg1 and Hg2 each share edges with 2 Hg and 2 Mo, and corners with 2 Hg (Hg–Se–Hg 109°). Through its 2 Se, Hg3 shares corners with 4 Hg (Hg–Se–Hg 109°). Through its 6 F, Mo shares edges with 4 Hg.", "The formation energy is relative to solid Hg, Mo's fitted energy, trigonal Se and F₂'s fitted energy.", "The magnetic order is undecided, since the lowest states are too close to rank with confidence.", "The gap depends on the order: in r²SCAN+U and on the same k-points, another state, with opposed spins and no net moment, has a gap that is 0.09 eV wider.", "Occupations of the d shells' natural orbitals, out of 1 for each spin, with U = 2.7 eV on Mo: Mo, majority 0.97 × 2, 0.31, 0.28, 0.23 and minority 0.28, 0.26, 0.18, 0.14 × 2.", "The electrons with a U may settle in several states, and this is the lowest that a search found in this cell. The orbitals with a U have less symmetry than the starting structure, and the atoms were free to follow.", "The band gap is direct, at Γ. Both edges of the gap belong to the majority spin."]}, "run_times": {"relaxation_and_ground_state": ["The learned potential PET-MAD, first guess at the structure, which DFT may not use (12 atoms): 18 s on 4 vCPUs (AMD EPYC).", "r²SCAN+U single point, 16 runs (12 atoms): from 21 s (45 k-points, spin-polarised) to 63 s (48 k-points, spin-polarised) on 4 vCPUs (Intel Xeon), summing to 10 min.", "r²SCAN+U single point, 13 runs (spin-polarised, light settings): from 11 s (24 atoms, 30 k-points) to 93 s (24 atoms, 60 k-points) on 16 vCPUs, summing to 7.0 min.", "r²SCAN+U search for the lowest filling of the orbitals, 5 runs (12 atoms, 12 k-points, spin-polarised, light settings): 28 s to 6.2 min each on 4 vCPUs (Intel Xeon), summing to 17 min.", "r²SCAN+U relaxation, 11 runs (spin-polarised): from 11 s (12 atoms, 36 k-points, 2 steps) to 2.0 min (12 atoms, 75 k-points, 16 steps) on 16 vCPUs (Intel Xeon), summing to 8.4 min.", "r²SCAN+U single point with band energies, 2 runs (12 atoms, 200 k-points, spin-polarised): 35 s (bands at 161 k-points) and 68 s (bands at 7 k-points) on 16 vCPUs (Intel Xeon).", "r²SCAN+U single point with band energies (12 atoms, 36 k-points, bands at 14 k-points, spin-polarised): 31 s on 4 vCPUs (Intel Xeon).", "r²SCAN+U+SOC single point with band energies (12 atoms, 36 k-points, bands at 14 k-points): 55 s on 16 vCPUs (Intel Xeon).", "Together these used 6.7 vCPU-hours."]}}